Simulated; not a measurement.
{"formula": "Hf2RhGe2", "space_group": "P4/mbm", "property": "plasma frequency and Fermi velocity", "method": {"name": "r²SCAN", "program": "The DFT code and BoltzTraP2 26.3.1", "known_error": "In our tests on 28 metals, its plasma frequencies missed the measured ones by 13% in the median and were mostly too high, most of all in the magnets Fe and FeSn, at 1.7 and 2.6 times the measured."}, "notes": ["BoltzTraP2 interpolated the bands from 126 irreducible k-points. The sums over the Fermi surface are at 300 K, without spin–orbit coupling. The plasma frequency is Drude's, unscreened. All electrons are taken to have one mean free path λ, which isn't calculated. Correlations that make electrons heavier are left out."], "structure": {"cell": {"a": 6.406, "c": 4.158}, "sites": [["Hf", "4g", 0.1685, 0.6685, 0], ["Rh", "2b", 0, 0, 0.5], ["Ge", "4h", 0.3615, 0.8615, 0.5]], "relaxed_in": "r²SCAN", "starting_structure": "a calculated one from the Alexandria database"}, "values": {"plasma_frequency_eV": 2.18, "rms_fermi_velocity_1e5_m_per_s": 2.85, "resistivity_times_mean_free_path_1e-16_ohm_m2": 32.8, "lowest_plasma_frequency_eV": 1.4, "highest_plasma_frequency_eV": 3.22, "resistivity_times_mean_free_path_along_best_axis_1e-16_ohm_m2": 15.3, "resistivity_times_mean_free_path_along_worst_axis_1e-16_ohm_m2": 76.4}, "ground_state": {"method": "r²SCAN", "program": "dft", "energy_above_hull_meV_per_atom": 33, "magnetic_order": "none"}, "notes_on_the_results": {"notes": ["The plasma frequency is 1.40 eV in the ab plane and 3.22 along c, with a root mean square of 2.18. On their own k-mesh, these sums have 0.38 states per eV and atom at the Fermi level.", "The resistivity times λ is 76.4 × 10⁻¹⁶ Ω m² in the ab plane and 15.3 along c, with a harmonic mean of 32.8."]}, "run_times": {"this_property": ["r²SCAN single point with band energies (10 atoms, 250 k-points, bands at 54 k-points): 20 s on 4 vCPUs (Intel Xeon).", "r²SCAN single point with band energies, 2 runs (10 atoms, 250 k-points): 6 s (bands at 126 k-points) and 13 s (bands at 320 k-points) on 16 vCPUs (AMD EPYC).", "BoltzTraP2, band interpolation and Boltzmann transport, 2 runs (10 atoms, 6 bands): 3 s (54 irreducible k-points) and 3 s (126 irreducible k-points) on 4 vCPUs (Intel Xeon).", "Together these used 6.8 vCPU-minutes."]}}